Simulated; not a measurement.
{"formula": "SrSnO3", "space_group": "Imma", "property": "infrared spectrum", "method": {"name": "r²SCAN, from the harmonic vibrations at Γ and the Born charges", "program": "dft", "known_error": "In our tests of r²SCAN on 200 measured infrared and Raman lines of 41 crystals, half of the frequencies were within 1.6% and nine in ten within 7%, soft ones worst, but no intensity was compared with a measurement."}, "notes": ["By symmetry, the optical modes are 3Ag + 2B1g + 3B2g + 4B3g, seen in Raman spectra alone; 5B1u + 4B2u + 4B3u, seen in infrared spectra alone; and 2Au, seen in neither.", "The lines are at their harmonic, transverse frequencies. Stability away from Γ wasn't calculated. Only some are described one by one, mostly the strongest. Intensities are areas, averaged over directions and for a mole of the formula as it's written. A relative one has the largest as 100, and is null where symmetry forbids the line. Brackets give the direction of the field that is absorbed. Only the main shares of the kinetic energy are given. A line with no motion named may still stretch bonds.", "The values leave out spin–orbit coupling.", "The remaining notes are on the crystal's structure and ground state.", "The gap in r²SCAN is typically 20 to 30% too narrow, by our tests."], "caution": "Some of these results are doubtful; see the notes after them.", "values": {"infrared_active_lines": 13, "strongest_line_cm-1": 635, "its_intensity_km_per_mol": 508, "total_intensity_km_per_mol": 3682, "highest_polar_longitudinal_frequency_cm-1": 748, "lines": [{"frequency_cm-1": 73, "symmetry": "B1g", "relative_intensity": null, "raman_active": true, "kinetic_energy": "O 100%"}, {"frequency_cm-1": 248, "symmetry": "B2u (∥ b)", "relative_intensity": 65, "raman_active": false, "kinetic_energy": "Sn 61%, O 39%"}, {"frequency_cm-1": 256, "symmetry": "B3u (∥ a)", "relative_intensity": 99, "raman_active": false, "kinetic_energy": "O 77%, Sn 22%"}, {"frequency_cm-1": 259, "symmetry": "B1u (∥ c)", "relative_intensity": 47, "raman_active": false, "kinetic_energy": "Sn 75%, O 25%"}, {"frequency_cm-1": 301, "symmetry": "B2u (∥ b)", "relative_intensity": 60, "raman_active": false, "kinetic_energy": "Sn 63%, O 36%"}, {"frequency_cm-1": 344, "symmetry": "B1u (∥ c)", "relative_intensity": 62, "raman_active": false, "kinetic_energy": "O 84%"}, {"frequency_cm-1": 635, "symmetry": "B3u (∥ a)", "relative_intensity": 100, "raman_active": false, "kinetic_energy": "O 95%", "motion": "stretches Sn–O"}, {"frequency_cm-1": 641, "symmetry": "B2u (∥ b)", "relative_intensity": 88, "raman_active": false, "kinetic_energy": "O 95%", "motion": "stretches Sn–O"}, {"frequency_cm-1": 661, "symmetry": "B1u (∥ c)", "relative_intensity": 84, "raman_active": false, "kinetic_energy": "O 95%", "motion": "stretches Sn–O"}, {"frequency_cm-1": 764, "symmetry": "B3g", "relative_intensity": null, "raman_active": true, "kinetic_energy": "O 100%", "motion": "stretches Sn–O"}], "all_absorbing_lines_cm-1": [116, 144, 166, 209, 248, 256, 259, 283, 301, 344, 635, 641, 661], "their_relative_intensities": [39, 22, 13, 3, 65, 99, 47, 44, 60, 62, 100, 88, 84]}, "structure": {"cell": {"a": 5.717, "b": 8.05, "c": 5.763}, "sites": [["Sr", "4e", 0, 0.25, 0.4927], ["Sn", "4a", 0, 0, 0], ["O", "4e", 0, 0.25, 0.9267], ["O", "8g", 0.25, 0.0402, 0.25]], "relaxed_in": "r²SCAN", "starting_structure": "a calculated one from the Materials Project"}, "ground_state": {"method": "r²SCAN", "program": "dft", "energy_above_hull_meV_per_atom": 0, "magnetic_order": "none"}, "notes_on_the_results": {"notes": ["The second strongest line, at 256 cm⁻¹, is 99% as strong as the strongest, so a small error could make them change places.", "The Born charges, as means over directions and each element's atoms, are 2.50 for Sr, 4.29 for Sn and −2.26 for O."]}, "run_times": {"this_property": ["r²SCAN DFPT Γ-point phonons, permittivity and Born charges with their ground state (10 atoms, 5×5×5 k-mesh, 6×6×6 k-mesh for the field's response in a reduced basis): 6.0 min on 16 vCPUs (AMD EPYC)."]}}